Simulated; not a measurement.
{"formula": "Zr2CuP", "space_group": "Amm2", "property": "electric field gradients and quadrupole couplings", "method": {"name": "r²SCAN", "program": "dft", "known_error": "In our tests on 74 crystals, 83 quadrupole couplings of various elements lay typically 10% from the measured ones, and within 25% four times in five, though small ones can be far off."}, "notes": ["The gradients are for atoms at rest. Vzz is the tensor's principal value of largest size. A coupling is the size of eQVzz/h, for the isotope's tabulated quadrupole moment Q (Stone, IAEA, INDC(NDS)-0833, 2021). A site's number counts its element's sites in the structure's order."], "caution": "Some of these results are doubtful; see the notes after them.", "structure": {"cell": {"a": 3.667, "b": 3.726, "c": 10.007}, "sites": [["Zr", "2a", 0, 0, 0], ["Zr", "2b", 0.5, 0, 0.2974], ["Cu", "2a", 0, 0, 0.7197], ["P", "2b", 0.5, 0, 0.5747]], "relaxed_in": "r²SCAN", "starting_structure": "a calculated one from the Alexandria database"}, "values": {"sites": {"Zr1": {"Vzz_1e21_V_per_m2": -6.72, "asymmetry": 0.04, "isotope": "91Zr", "quadrupole_coupling_size_MHz": 28.6, "highest_NQR_line_MHz": 8.57}, "Zr2": {"Vzz_1e21_V_per_m2": 6.42, "asymmetry": 0.96, "isotope": "91Zr", "quadrupole_coupling_size_MHz": 27.3, "highest_NQR_line_MHz": 7.28}, "Cu": {"Vzz_1e21_V_per_m2": 3.07, "asymmetry": 0.33, "Vzz_axis": "along a", "isotope": "63Cu", "quadrupole_coupling_size_MHz": 16.3, "highest_NQR_line_MHz": 8.32}, "P": {"Vzz_1e21_V_per_m2": -1.42, "asymmetry": 0.87}}}, "ground_state": {"method": "r²SCAN", "program": "dft", "energy_above_hull_meV_per_atom": 6, "magnetic_order": "none"}, "notes_on_the_results": {"notes": ["By Löwdin's projections, Cu's d orbitals hold 9.61 electrons, and dxy + dx²−y² − (dxz + dyz)/2 − dz² is +0.01, with z along the axis of Vzz. These counts move charge from anions to cations, so they compare only between sites with like neighbours, and to about 0.03 electron. A positive imbalance makes Vzz more positive, but uneven p orbitals, which aren't counted, often outweigh it.", "At Zr1, Zr2 and P, a coarser mesh of k-points may change the gradient by up to a quarter, or by 0.04 × 10²¹ V/m² where it is small.", "Where the asymmetry is near 1, Vzz's sign and axis say little.", "The remaining notes are on the crystal's structure and ground state.", "Another structure of this formula, one from Alexandria in space group P2_1/m, lies 6 meV per atom below the crystal."]}, "run_times": {"this_property": ["r²SCAN single point with electric field gradients, 2 runs (4 atoms): 18 s (5,760 k-points) and 25 s (14,520 k-points) on 16 vCPUs (AMD EPYC).", "r²SCAN single point (4 atoms, 3,240 k-points): 62 s on 4 vCPUs (AMD EPYC).", "Together these used 16 vCPU-minutes."]}}